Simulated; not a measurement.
{"formula": "LiBH4", "space_group": "Pnma", "property": "relaxed structure and ground state", "method": {"name": "r²SCAN", "program": "VASP 6.6.1", "in_general": "The crystal is relaxed with density functional theory in VASP, a plane-wave PAW code, using r²SCAN, a meta-GGA functional, with spin. DFT starts from a learned potential's guess (PET-MAD or PET-OMat) where that lies near the starting structure, and from the starting structure too where the guess goes far. A few collinear magnetic orders are tried wherever a moment survives, and the relaxation keeps the starting symmetry unless such an order lowers it. All this is at 0 K, for perfectly ordered crystals, without zero-point energy, spin–orbit coupling, a Hubbard U or long-range dispersion forces. VASP gives the energies, forces and stresses, and our own optimiser moves the atoms and the cell, with the stress corrected for the finite cutoff."}, "structure": {"cell": {"a": 7.195, "b": 4.366, "c": 6.574}, "sites": [["Li", "4c", 0.1553, 0.25, 0.114], ["B", "4c", 0.3095, 0.25, 0.4256], ["H", "4c", 0.4025, 0.25, 0.27], ["H", "4c", 0.4097, 0.25, 0.5749], ["H", "8d", 0.2091, 0.0256, 0.4246]], "relaxed_in": "r²SCAN", "starting_structure": "a calculated one from the Materials Project", "before_relaxation": {"space_group": "Pnma", "cell": {"a": 6.951, "b": 4.338, "c": 6.62}, "sites": [["Li", "4c", 0.1598, 0.25, 0.1091], ["B", "4c", 0.3035, 0.25, 0.4283], ["H", "4c", 0.3998, 0.25, 0.2741], ["H", "4c", 0.4082, 0.25, 0.5756], ["H", "8d", 0.199, 0.0253, 0.4274]]}}, "values": {"volume_Å3_per_atom": 8.6, "density_g_per_cm3": 0.7, "formation_energy_eV_per_atom": -0.375, "cohesive_energy_eV_per_atom": 3.22, "band_gap_eV": 7.59, "least_direct_gap_eV": 7.59, "magnetic_order": "none"}, "notes_on_the_results": {"notes": ["Relaxed LiBH₄: space group Pnma, 24 atoms in the primitive cell, 8.60 Å³ per atom, 0.70 g/cm³", "Neighbours: Li has 9 H at 1.97 to 2.30 Å. B has 4 H at 1.22 Å. H1 has 1 B at 1.22 Å and 2 Li at 1.97 and 2.05 Å. H2 has 1 B at 1.22 Å and 3 Li (1 at 2.16 and 2 at 2.25 Å). H3 has 1 B at 1.22 Å and 2 Li at 1.99 and 2.30 Å. The shortest Li–B distance is 2.33 Å and Li–Li 3.46 Å.", "Formation energy: −0.375 eV per atom, from bcc Li (space group Im-3m), α-rhombohedral B (space group R-3m) and H₂ molecules.", "Cohesive energy: 3.22 eV per atom, from free atoms. The elements' own are Li 1.58, B 6.16, H 2.33.", "Magnetism: no moments survive from a start with parallel spins.", "Band gap (r²SCAN): 7.59 eV, direct, at Γ."]}, "run_times": {"this_calculation": ["VASP, r²SCAN single point, 2 runs (24 atoms): 2.6 min (24 k-points, spin-polarised, light settings) and 2.7 min (90 k-points) on 4 vCPUs (AMD EPYC).", "The learned potential PET-OMat, finite-difference Hessian to precondition DFT's relaxation (24 atoms): 10 s on 4 vCPUs (Intel Xeon).", "VASP, r²SCAN relaxation (24 atoms, 24 k-points, 3 steps): 84 s on 16 vCPUs (AMD EPYC).", "VASP, r²SCAN single point with band energies (24 atoms, 48 k-points, bands at 89 k-points): 6.7 min on 4 vCPUs (AMD EPYC).", "Together these used 71 vCPU-minutes."]}}